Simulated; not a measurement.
{"formula": "CsLiNpCl6", "space_group": "P-31c", "property": "band gap", "method": {"name": "HSE06, without phonons or spin–orbit coupling", "program": "dft", "known_error": "We have no test on such magnets, and in our tests on four magnetic dioxides of actinides HSE06 missed the measured gap by 0.3 eV on average."}, "notes": ["Spin–orbit coupling, which is left out, splits a partly filled f shell, and may change this gap markedly.", "The remaining notes are on the crystal's structure and ground state.", "A partly filled 5f shell has several states in r²SCAN, and a calculation can end in one that is up to 0.1 eV per atom above the lowest, with another gap and another ranking of the magnetic orders.", "The ground state's moments on neptunium are the spins alone, without the orbital moments that spin–orbit coupling brings. The real moments on neptunium, and their order, may be quite different, or they may vanish.", "r²SCAN puts the filled 5f levels of neptunium too high and the empty ones too low, so the real gap may be much wider than r²SCAN's, as it was by 1.5 to 2 eV in our tests of three dioxides.", "r²SCAN+rVV10 can choose the wrong magnetic order, or give one to a crystal that really has none."], "caution": "The crystal's structure or ground state is in some doubt; see the notes after the results.", "structure": {"cell": {"a": 6.663, "c": 15.593}, "sites": [["Cs", "2b", 0, 0, 0], ["Li", "2c", "1/3", "2/3", 0.25], ["Np", "2d", "2/3", "1/3", 0.25], ["Cl", "12i", -0.0044, 0.3634, 0.6546]], "relaxed_in": "r²SCAN+rVV10", "starting_structure": "a calculated one from the Alexandria database"}, "values": {"band_gap_eV": 3.75, "gap_type": "direct", "valence_top_at": "Γ", "conduction_bottom_at": "Γ", "least_direct_gap_eV": 3.75, "band_gap_with_spin_orbit_eV": null}, "ground_state": {"method": "r²SCAN+rVV10", "program": "dft", "energy_above_hull_meV_per_atom": 37, "band_gap_eV": 1.89, "band_gap_with_spin_orbit_eV": 1.63, "magnetic_order": "ferromagnetic", "kind_of_order_is_decided_in_this_method": false}, "notes_on_the_results": {"notes": ["Both edges belong to the majority spin.", "The conduction bands are as low at M, to within 0.01 eV.", "HSE06 with spin–orbit coupling isn't set up here for magnets. The change that the coupling makes in r²SCAN+rVV10 would leave a gap of 3.49 eV, but what it does to this partly filled shell there needn't hold in HSE06.", "The remaining notes are on the crystal's structure and ground state.", "The magnetic order is undecided, since the lowest states are too close to rank with confidence."]}, "run_times": {"this_property": ["HSE06 single point with band energies (18 atoms, 12 k-points, bands at 3 k-points, spin-polarised): 4.8 min on 16 vCPUs (Intel Xeon).", "HSE06 single point with band energies (18 atoms, 12 k-points, bands at 3 k-points, spin-polarised): 1.8 min on 32 vCPUs (Intel Xeon).", "PBEsol+U single point, 5 runs (18 atoms, 9 k-points, spin-polarised): 16 s to 2.4 min each on 4 vCPUs (Intel Xeon), summing to 5.5 min.", "PBEsol+U search for the lowest filling of the orbitals (18 atoms, 9 k-points, spin-polarised, light settings): 7.9 min on 4 vCPUs (Intel Xeon).", "Together these used 3.1 vCPU-hours."]}}